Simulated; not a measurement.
{"formula": "Y2FeIn", "space_group": "P4/mmm", "property": "a calculation that gave no result", "of": {"calculation": "small strains"}, "method": {"name": "small strains, for the crystal as relaxed in r²SCAN", "program": "The DFT code for the ground state"}, "notes": ["The remaining notes are on the crystal's structure and ground state.", "r²SCAN puts the magnetic metals Cr, Fe and Co too low in energy beside many of their compounds, so one that has been made can seem unstable, most of all where that element is among its competing phases.", "r²SCAN can give a metal moments that are too large, or that the real one lacks, and can choose the wrong order."], "structure": {"cell": {"a": 3.54, "c": 7.658}, "sites": [["Y", "2g", 0, 0, 0.2255], ["Fe", "1c", 0.5, 0.5, 0], ["In", "1d", 0.5, 0.5, 0.5]], "relaxed_in": "r²SCAN", "starting_structure": "a guess, made by putting other elements into a structure that a learned potential had relaxed, and scaling its cell"}, "ground_state": {"method": "r²SCAN", "program": "dft", "energy_above_hull_meV_per_atom": 168, "magnetic_order": "ferromagnetic"}, "notes_on_the_results": {"notes": ["A strained cell's electrons did not reach self-consistency."]}, "run_times": {"this_calculation": ["r²SCAN relaxation in a fixed cell for the elastic constants, 4 runs (4 atoms, 4,410 k-points, spin-polarised): from 40 s (3 steps) to 2.1 min (4 steps) on 16 vCPUs (AMD EPYC), summing to 5.2 min.", "r²SCAN relaxation in a fixed cell for the elastic constants (4 atoms, 4,410 k-points, spin-polarised, 3 steps): 1.8 min on 16 vCPUs (AMD EPYC).", "r²SCAN relaxation in a fixed cell for the elastic constants, with its SCF unconverged, 4 runs (4 atoms, 4,410 k-points, spin-polarised, 1 step): 9.4 to 19 min each on 16 vCPUs (AMD EPYC), summing to 53 min.", "Together these used 16 vCPU-hours."]}}